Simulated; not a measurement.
{"formula": "InGa3P4", "space_group": "P-43m", "property": "point defect", "of": {"defect": "P vacancy"}, "method": {"name": "DD-RSH-CAM supercell at one k-point, with the atoms held where r²SCAN left them after a search in PBEsol, and corrected for its size", "program": "VASP 6.6.1, with our DFT code for the band gap and the permittivities, and pydefect 0.10.1 for the correction", "known_error": "Seven anion vacancies' levels were 0.2 eV from measured ones on average."}, "notes": ["Only the nearest neighbours are listed, so longer bonds may be left out.", "The remaining notes are on the crystal's structure and ground state.", "The gap in r²SCAN is typically 20 to 30% too narrow, by our tests."], "caution": "Some of these results are doubtful; see the notes after them.", "structure": {"cell": {"a": 5.566}, "sites": [["In", "1a", 0, 0, 0], ["Ga", "3c", 0, 0.5, 0.5], ["P", "4e", 0.2602, 0.2602, 0.2602]], "relaxed_in": "r²SCAN", "starting_structure": "an ordered model of a disordered alloy, made by putting other elements into a structure from the Materials Project or the Crystallography Open Database and relaxing it with the learned potential PET-OMat"}, "values": {"host_band_gap_eV": 2.15, "stable_charges": [3, 1, 0, -1, -3], "further_charges_may_be_stable": true, "transition_levels": [{"charges": "+3/+1", "above_valence_band_eV": 0.09, "below_conduction_band_eV": 2.06}, {"charges": "+1/0", "above_valence_band_eV": 1.14, "below_conduction_band_eV": 1.01}, {"charges": "0/-1", "above_valence_band_eV": 1.24, "below_conduction_band_eV": 0.91}, {"charges": "-1/-3", "above_valence_band_eV": 1.85, "below_conduction_band_eV": 0.3}]}, "ground_state": {"method": "r²SCAN", "program": "our DFT code", "energy_above_hull_meV_per_atom": 25, "magnetic_order": "none"}, "repeats": [{"of": "the study of a defect in DD-RSH-CAM", "report": ["Our DFT code repeated one DD-RSH-CAM run for each charge that counts, on the structure that was picked from VASP's runs, with its own PAW files. Counting from the valence-band top, it has (+3/+1) at 0.04 eV (0.09 eV); (+1/0) at 1.13 eV (1.14 eV); (0/−1) at 1.19 eV (1.24 eV); (−1/−3) at 1.85 eV (1.85 eV). VASP's values are in brackets. The gap, the step from the supercell's k-point to the true valence-band top and the permittivity weren't repeated. Our DFT code's orbitals weren't examined, so VASP's runs decide which states count."], "run_times": {"this_calculation": ["Our DFT code, DD-RSH-CAM single point, 8 runs (1 k-point): from 2.5 min (47 atoms, charged cell) to 5.8 min (47 atoms, spin-polarised, charged cell) on 16 vCPUs (AMD EPYC), summing to 29 min.", "pydefect, finite-size charge corrections, 6 runs: 2 s each on 4 vCPUs (Intel Xeon), summing to 12 s.", "Our DFT code, r²SCAN single point with band energies (8 atoms, 108 k-points, bands at 26 k-points): 8 s on 4 vCPUs (AMD EPYC).", "Together these used 7.6 vCPU-hours."]}}], "notes_on_the_results": {"notes": ["Charges from +3 to −3 were calculated, in a supercell of 48 atoms whose images lie 9.6 Å apart. There, at one mean-value k-point, away from Γ, VASP relaxed 20 defect structures with PBEsol, and then, with r²SCAN, the best at each charge that the defect held. A relaxation stops, often at its first step in the second functional, once it is predicted to gain under 4 meV more in the first or 8 meV in the second, and that gain is counted. One that runs out of steps may have up to 50 meV left. The size correction (after Kumagai and Oba) uses a static permittivity of 11.9.", "VASP then ran DD-RSH-CAM on seven of the defect's structures and on the perfect cell, with the atoms held. Those are the states that were stable in r²SCAN or might become so, and the hybrid hasn't tested any other charge. The valence-band top is the perfect cell's highest level, moved by r²SCAN's step from its k-point to the true top, and the gap of 2.2 eV is DD-RSH-CAM's by our DFT code. DD-RSH-CAM's share of exact exchange falls from 100% at short range to 10% at long range, which is the inverse of the crystal's electronic permittivity, and is half way between at 0.4 Å.", "As the Fermi level rises through the gap, the defect's charge goes from +3 to +1, then 0, then −1, then −3. (+3/+1) lies 0.09 eV above the valence-band top and 2.06 eV below the conduction-band bottom. It takes more than one electron at once (negative U), and there the charge +2 lies 0.13 eV higher. (+1/0) lies 1.14 eV above the valence-band top and 1.01 eV below the conduction-band bottom. (0/−1) lies 1.24 eV above the valence-band top and 0.91 eV below the conduction-band bottom. (−1/−3) lies 1.85 eV above the valence-band top and 0.30 eV below the conduction-band bottom. It takes more than one electron at once, but there the charge −2 lies 0.01 eV higher, so near that a negative U isn't shown.", "Counting from the valence-band top, the study from r²SCAN's energies, in HSE06's gap of 2.0 eV, has (+3/+1) at 0.03 eV; (+1/0) at 1.00 eV; (0/−1) at 1.22 eV; (−1/−2) at 1.58 eV; (−2/−3) at 1.69 eV. That puts (+3/+1) 2.01 eV, (+1/0) 1.04 eV, (0/−1) 0.82 eV, (−1/−2) 0.47 eV and (−2/−3) 0.35 eV below HSE06's conduction-band bottom.", "At a charge of +3, its 3 nearest Ga (at first 2.38 Å away) move about 0.55 Å outwards, and its nearest In (at first 2.51 Å away) moves about 0.4 Å outwards. At a charge of +1, its 3 nearest Ga (at first 2.38 Å away) move by up to 0.5 Å outwards and 0.1 Å inwards, and its nearest In (at first 2.51 Å away) moves about 0.6 Å inwards. At a charge of 0, with one unpaired electron and 51% of the atoms' spin on two Ga, its 3 nearest Ga (at first 2.38 Å away) move by up to 0.4 Å outwards and 0.1 Å inwards, and its nearest In (at first 2.51 Å away) moves about 0.8 Å inwards. At a charge of −1, its 3 nearest Ga (at first 2.38 Å away) move about 0.25 Å inwards, and its nearest In (at first 2.51 Å away) moves about 0.6 Å inwards. At a charge of −3, one In atom nearby moves 1.4 Å towards the site, and then has 3 Ga at 2.69 Å and 3 P at 2.97 to 3.01 Å.", "That near the valence-band top, and at so high a charge, (+3/+1) may not lie in the gap at all, given the error of the correction for the cell's size.", "The charge 0 is stable by only 0.05 eV, which is within this method's error, so it may not be stable at all."]}, "run_times": {"this_property": ["Our DFT code, r²SCAN DFPT permittivity and Born charges with their ground state (8 atoms, 5×5×5 k-mesh, 7×7×7 k-mesh for the density and further k-points of its own for the field's response): 45 s on 4 vCPUs (AMD EPYC).", "Our DFT code, RPA@r²SCAN dielectric matrix at one q-point with its ground state (8 atoms, 4 k-points, 720 empty bands, 150 eV screening cutoff): 8 s on 16 vCPUs (AMD EPYC).", "Our DFT code, DD-RSH-CAM single point (8 atoms, 54 k-points): 18 s on 16 vCPUs (AMD EPYC).", "Our DFT code, DD-RSH-CAM's screened stand-in single point with band energies (8 atoms, 54 k-points, bands at 1 k-point): 25 s on 16 vCPUs (AMD EPYC).", "Our DFT code, r²SCAN single point (8 atoms, 54 k-points): 6 s on 4 vCPUs (AMD EPYC).", "Our DFT code, HSE06 single point with band energies (8 atoms, 54 k-points, bands at 1 k-point): 13 s on 16 vCPUs (AMD EPYC).", "Our DFT code, r²SCAN single point with band energies (8 atoms, 108 k-points, bands at 4 k-points): 6 s on 4 vCPUs (AMD EPYC).", "Our DFT code, r²SCAN DFPT Γ-point phonons, permittivity and Born charges with their ground state (8 atoms, 5×5×5 k-mesh, 7×7×7 k-mesh for the density and further k-points of its own for the field's response): 20 s on 16 vCPUs (AMD EPYC).", "pydefect, finite-size charge corrections, 29 runs: 2 to 3 s each on 4 vCPUs, summing to 60 s.", "Its runs, timed or not, include those on the perfect crystal, and the semilocal search for the defect's structures."]}}